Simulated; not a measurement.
{"material": "amorphous SiO₂/largely crystalline HfO₂ with an oxide layer of Th, at 3.6×10¹⁴ cations/cm²", "family": "thinner and thicker dipole layers between amorphous silica and largely crystalline hafnia", "design": {"dopant": "Th", "codopant": null, "share": 50, "cations": 4}, "added_cations_1e14_per_cm2": {"Th": 3.63}, "method": "Learned potentials made this structure. NEP89 quenched the two films, and PET-MAD relaxed them, and then, with every mass set to 25 u, melted the middle of the stack at 5000 K, held it at 3200 K for 4.5 ps, cooled it to 1400 K in 9 ps and then to 100 K, and relaxed it. r²SCAN at 500 eV (PAW, Γ point, dipole correction) then relaxed it for up to 12 steps, towards 0.12 eV/Å. Atoms tagged 0 stayed where the potentials put them, and those tagged 2 moved as one body. The undoped stacks' and crystalline oxides' values were calculated beforehand in the DFT code, with the same PAW files. A threshold shift is the vacuum step of a blank, which is the same stack with a layer of HfO₂, less this stack's. The blank's layer has as many cations as this one. What HSE06 adds to the blank is taken from a blank with eight. No cell was tested for whether bonds still join the silica to the hafnia.", "check_against_measurements": "At this dose the method failed its check. With La, Al and Y, mean shifts from the blank were 0.165 V off, where predicting no shift gives 0.166, though the three came out in the measured order. From the stack with no layer, which wasn't the check's zero, they were 0.05 V off. The measured values were interpolated or scaled from other doses, and the other elements and quantities are unchecked at this one. No measured shift was compared for Th.", "limits": "There is no silicon channel, gate metal or fixed charge, and the layer was put at the interface by hand. The potentials have no explicit long-range electrostatics. PET-MAD's energies favour large dipoles more than r²SCAN's do, so it probably exaggerates differences between layers. The slab's free faces can set its gap. The melt's height is fixed by an assumed volume for each oxide, which the added thickness mostly repeats.", "note": "This is one small glass. Its step scatters from glass to glass by 0.6 to 1.2 V, depending on the layer, so only the mean of many is a prediction. A state's shares are as the DFT code divides it among the atoms, and another division would give other shares.", "zero_of_the_shifts": "The blank only adds HfO₂ to HfO₂, which should shift nothing, yet its vacuum step lies 0.21 ± 0.05 V from that of the stack with no layer, for an unknown cause. So the zero of these shifts is unsure by about that much, and those from the blank were mostly more negative than the measured ones.", "threshold_shift_of_all_cells_V": {"mean": -0.391, "standard_error": 0.071, "cells": 128, "mean_from_the_stack_with_no_layer": -0.178}, "r2SCAN": {"vacuum_step_hafnia_less_silica_eV": -2.355, "slab_gap_eV": 3.659, "highest_filled_state_shares": {"O": 0.92, "Si": 0.03, "Hf": 0.01, "Th": 0.04}, "lowest_empty_state_shares": {"O": 0.4, "Si": 0.0, "Hf": 0.59, "Th": 0.01}, "threshold_shift_V": 0.756, "largest_force_left_eV_per_angstrom": 0.114, "dopants": {"Th": {"effective_coordination_number": 5.01, "oxygen_bond_angstrom": 2.289, "share_of_its_oxygens_on_Si": 0.59, "share_of_its_oxygens_on_Hf": 0.73}}, "Si_O_Si_bridges": 38, "oxygens_on_one_Si": 20, "O_O_bonds": 0}, "structure_from_the_learned_potentials": {"cell_angstrom": [10.5, 10.5, 28.0], "elements": "O O Si O O Si O Si Si O O O Si O O O O O O O O O O Si O O O O O Si Si O Si Si O O O O Si O O O O Si Si O Si Si Si O O Si Si O Si O O O Si O O O Si O Si O O Si O O O Si O O Hf O O O Hf O Hf O O O O O O Hf O O Hf O O O O O Hf O Hf O Hf O Hf O Hf Hf O Hf Hf Hf O Hf O O Hf O O Hf O Hf O Hf O O O O O O O O Hf Hf O Hf O O O O Hf O Hf O O O Th Th Th O O Th O O O O O O", "tags": "101110010000011110111100011001100101111000100010100000101101001000011010121221211211122112111121122211222212222121212122112212211112111222211212111111111111", "positions_angstrom": [[5.886, 4.809, 14.62], [4.267, 9.809, 8.673], [2.58, 2.721, 10.415], [6.209, 10.279, 16.725], [1.535, 2.861, 11.651], [1.011, 0.326, 6.626], [6.202, 9.382, 6.753], [6.632, 7.018, 12.356], [4.406, 6.244, 7.094], [1.91, 1.123, 5.524], [3.037, 5.492, 7.485], [6.726, 3.792, 5.065], [10.164, 8.204, 6.513], [1.159, 6.676, 9.851], [8.481, 10.143, 10.331], [5.815, 5.855, 11.658], [8.867, 1.654, 11.863], [7.624, 4.59, 7.483], [2.26, 9.103, 10.212], [2.707, 6.803, 14.444], [4.132, 3.088, 10.892], [2.685, 1.176, 9.93], [8.337, 10.475, 7.743], [10.288, 6.881, 9.054], [7.386, 8.302, 8.792], [2.068, 3.776, 9.27], [7.057, 8.269, 11.426], [5.408, 3.419, 7.347], [9.9, 5.67, 8.049], [1.86, 7.706, 10.925], [0.777, 9.666, 15.594], [10.489, 1.35, 7.331], [3.357, 1.663, 6.051], [1.219, 3.569, 13.117], [8.288, 2.269, 6.411], [0.53, 5.058, 12.913], [6.115, 3.268, 12.526], [7.957, 6.647, 13.274], [8.071, 8.564, 10.221], [9.252, 4.658, 5.561], [2.946, 2.609, 7.332], [0.332, 9.541, 5.9], [0.457, 2.402, 17.196], [2.288, 4.052, 7.66], [7.985, 3.82, 6.093], [8.599, 2.178, 9.047], [5.77, 2.927, 10.98], [4.647, 9.438, 7.132], [2.779, 10.234, 9.208], [0.233, 6.815, 5.878], [1.908, 10.267, 7.85], [6.268, 4.406, 8.336], [8.918, 1.454, 7.65], [4.84, 5.424, 5.729], [7.466, 10.064, 15.615], [10.433, 8.205, 8.127], [3.089, 6.892, 11.52], [6.398, 3.9, 9.839], [7.622, 9.087, 7.406], [9.221, 7.372, 10.238], [4.16, 0.255, 6.279], [5.475, 5.844, 8.303], [8.147, 1.254, 10.457], [4.175, 7.852, 6.885], [10.364, 5.351, 6.516], [8.543, 8.26, 6.354], [1.026, 4.237, 6.659], [6.305, 3.268, 14.159], [0.773, 8.078, 12.086], [4.233, 2.712, 5.135], [6.526, 1.513, 10.626], [5.255, 3.833, 5.75], [6.113, 5.705, 17.115], [6.723, 0.792, 22.875], [6.748, 2.337, 18.863], [6.726, 4.292, 22.885], [1.471, 0.79, 22.875], [0.383, 0.845, 19.35], [2.767, 9.533, 22.506], [7.861, 2.947, 14.588], [9.07, 1.41, 13.828], [9.493, 2.54, 21.116], [5.457, 0.752, 19.278], [0.286, 7.741, 19.144], [8.452, 2.872, 17.955], [9.164, 7.792, 22.927], [6.771, 6.039, 20.923], [4.457, 4.384, 17.645], [3.08, 2.943, 17.019], [6.768, 9.542, 20.918], [1.75, 6.004, 18.711], [7.962, 0.557, 18.957], [5.217, 2.177, 14.736], [5.587, 7.818, 19.29], [6.772, 2.549, 20.921], [2.677, 3.833, 13.752], [6.936, 6.265, 18.83], [1.519, 6.036, 20.923], [2.77, 2.536, 22.509], [6.723, 7.793, 22.876], [6.546, 9.553, 18.757], [8.731, 5.737, 18.192], [8.019, 9.539, 22.502], [4.239, 9.535, 21.116], [0.105, 0.79, 21.402], [8.02, 2.538, 22.506], [8.619, 0.601, 16.163], [8.02, 6.039, 22.508], [2.768, 6.034, 22.511], [0.105, 7.789, 21.402], [3.913, 7.786, 22.933], [1.613, 9.587, 18.816], [3.918, 4.285, 22.935], [7.979, 8.139, 18.413], [5.354, 7.787, 21.405], [0.553, 5.999, 17.088], [4.242, 6.037, 21.122], [9.539, 1.073, 17.836], [1.471, 7.786, 22.878], [0.108, 4.29, 21.406], [3.208, 5.864, 17.146], [9.538, 7.475, 17.224], [9.164, 0.787, 22.926], [9.491, 9.54, 21.11], [0.3, 8.093, 15.512], [3.912, 0.781, 22.929], [1.522, 2.546, 20.922], [2.631, 8.05, 18.153], [0.519, 4.276, 19.137], [2.758, 0.677, 18.336], [3.225, 7.647, 16.111], [5.359, 4.289, 21.409], [2.418, 9.705, 15.752], [1.836, 2.628, 18.722], [5.119, 7.833, 16.051], [4.244, 2.539, 21.122], [1.518, 9.537, 20.919], [9.167, 4.287, 22.929], [5.353, 0.787, 21.403], [5.863, 4.324, 19.275], [6.667, 6.728, 15.261], [1.475, 4.289, 22.884], [8.792, 6.138, 15.695], [9.492, 6.039, 21.119], [9.66, 4.24, 16.65], [4.168, 1.138, 16.317], [10.225, 6.924, 13.529], [7.44, 0.076, 14.097], [0.221, 9.834, 17.219], [3.96, 5.566, 12.996], [5.595, 2.659, 17.303], [0.112, 2.795, 14.047], [5.634, 7.401, 13.62], [0.075, 0.052, 14.481], [7.91, 8.485, 15.777], [3.072, 4.314, 19.146]]}, "structure_after_r2SCAN": {"cell_angstrom": [10.5, 10.5, 28.0], "elements": "O O Si O O Si O Si Si O O O Si O O O O O O O O O O Si O O O O O Si Si O Si Si O O O O Si O O O O Si Si O Si Si Si O O Si Si O Si O O O Si O O O Si O Si O O Si O O O Si O O Hf O O O Hf O Hf O O O O O O Hf O O Hf O O O O O Hf O Hf O Hf O Hf O Hf Hf O Hf Hf Hf O Hf O O Hf O O Hf O Hf O Hf O O O O O O O O Hf Hf O Hf O O O O Hf O Hf O O O Th Th Th O O Th O O O O O O", "tags": "101110010000011110111100011001100101111000100010100000101101001000011010121221211211122112111121122211222212222121212122112212211112111222211212111111111111", "positions_angstrom": [[6.06, 4.709, 14.594], [4.267, 9.809, 8.673], [2.617, 2.686, 10.397], [6.666, 10.233, 16.5], [1.609, 2.868, 11.662], [1.011, 0.326, 6.626], [6.202, 9.382, 6.753], [6.729, 6.996, 12.203], [4.406, 6.244, 7.094], [1.91, 1.123, 5.524], [3.037, 5.492, 7.485], [6.726, 3.792, 5.065], [10.164, 8.204, 6.513], [1.165, 6.62, 9.818], [8.593, 10.152, 10.298], [5.956, 5.889, 11.408], [9.056, 1.699, 11.759], [7.624, 4.59, 7.483], [2.32, 9.025, 10.128], [3.105, 6.767, 14.292], [4.19, 2.996, 10.848], [2.654, 1.135, 9.949], [8.337, 10.475, 7.743], [10.288, 6.881, 9.054], [7.386, 8.302, 8.792], [2.106, 3.764, 9.279], [7.152, 8.35, 11.44], [5.408, 3.419, 7.347], [9.9, 5.67, 8.049], [1.99, 7.619, 10.833], [1.168, 9.64, 15.312], [10.489, 1.35, 7.331], [3.357, 1.663, 6.051], [1.392, 3.601, 13.123], [8.288, 2.269, 6.411], [0.682, 5.075, 12.973], [6.196, 3.36, 12.418], [8.025, 6.51, 13.109], [8.122, 8.6, 10.192], [9.252, 4.658, 5.561], [2.946, 2.609, 7.332], [0.332, 9.541, 5.9], [0.945, 2.391, 16.957], [2.288, 4.052, 7.66], [7.985, 3.82, 6.093], [8.599, 2.178, 9.047], [5.828, 2.86, 10.928], [4.647, 9.438, 7.132], [2.782, 10.216, 9.192], [0.233, 6.815, 5.878], [1.908, 10.267, 7.85], [6.268, 4.406, 8.336], [8.918, 1.454, 7.65], [4.84, 5.424, 5.729], [7.87, 9.988, 15.365], [10.433, 8.205, 8.127], [3.233, 6.762, 11.313], [6.439, 3.827, 9.795], [7.622, 9.087, 7.406], [9.251, 7.386, 10.255], [4.16, 0.255, 6.279], [5.475, 5.844, 8.303], [8.233, 1.254, 10.434], [4.175, 7.852, 6.885], [10.364, 5.351, 6.516], [8.543, 8.26, 6.354], [1.026, 4.237, 6.659], [6.518, 3.224, 14.024], [1.013, 8.058, 12.048], [4.233, 2.712, 5.135], [6.61, 1.449, 10.67], [5.255, 3.833, 5.75], [6.569, 5.729, 16.904], [7.223, 0.795, 22.61], [7.249, 2.352, 18.574], [7.226, 4.295, 22.62], [1.972, 0.793, 22.611], [0.83, 0.836, 19.088], [3.267, 9.536, 22.242], [8.081, 2.889, 14.355], [9.345, 1.381, 13.683], [9.993, 2.543, 20.851], [5.946, 0.762, 19.012], [0.74, 7.757, 18.895], [8.926, 2.865, 17.598], [9.664, 7.795, 22.663], [7.271, 6.042, 20.658], [4.949, 4.361, 17.362], [3.557, 2.912, 16.802], [7.268, 9.545, 20.653], [2.259, 5.978, 18.46], [8.45, 0.569, 18.687], [5.51, 2.041, 14.522], [6.082, 7.823, 19.047], [7.272, 2.552, 20.656], [2.86, 3.804, 13.72], [7.432, 6.265, 18.584], [2.02, 6.039, 20.658], [3.27, 2.539, 22.244], [7.224, 7.796, 22.612], [7.03, 9.554, 18.508], [9.212, 5.734, 17.939], [8.519, 9.542, 22.237], [4.74, 9.538, 20.851], [0.606, 0.793, 21.137], [8.52, 2.541, 22.241], [9.031, 0.538, 15.89], [8.52, 6.042, 22.244], [3.268, 6.037, 22.246], [0.605, 7.792, 21.138], [4.413, 7.789, 22.669], [2.04, 9.574, 18.553], [4.418, 4.288, 22.67], [8.452, 8.152, 18.126], [5.854, 7.79, 21.141], [1.054, 5.99, 16.845], [4.742, 6.04, 20.858], [10.008, 1.069, 17.544], [1.971, 7.789, 22.614], [0.608, 4.292, 21.141], [3.699, 5.858, 16.924], [10.017, 7.423, 17.017], [9.664, 0.79, 22.662], [9.991, 9.543, 20.845], [0.638, 8.088, 15.258], [4.412, 0.784, 22.664], [2.022, 2.549, 20.657], [3.086, 8.037, 17.941], [1.017, 4.27, 18.901], [3.217, 0.648, 18.115], [3.646, 7.642, 15.895], [5.859, 4.292, 21.145], [2.809, 9.658, 15.5], [2.317, 2.632, 18.471], [5.534, 7.888, 15.905], [4.744, 2.542, 20.857], [2.018, 9.54, 20.655], [9.668, 4.29, 22.664], [5.854, 0.79, 21.139], [6.358, 4.318, 19.008], [6.955, 6.691, 15.067], [1.975, 4.292, 22.619], [9.225, 6.089, 15.431], [9.992, 6.042, 20.854], [10.194, 4.215, 16.288], [4.587, 1.039, 16.169], [10.248, 6.984, 13.345], [7.8, -0.001, 13.848], [0.662, 9.838, 16.951], [4.156, 5.494, 12.82], [6.075, 2.627, 17.038], [0.31, 2.842, 14.12], [5.764, 7.299, 13.494], [0.471, 0.054, 14.218], [8.29, 8.406, 15.447], [3.575, 4.303, 18.897]]}, "run_times": ["melt and quench of 2 cells with the learned potential PET-MAD, 64 runs (156 atoms): 2,173 to 4,870 s each on 4 vCPUs (AMD EPYC, Intel Xeon).", "r²SCAN relaxation, 128 runs (156 atoms): 116 to 802 s each on 16 vCPUs (AMD EPYC, Intel Xeon).", "HSE06 single point, 4 runs (156 atoms): 356 to 681 s each on 16 vCPUs (AMD EPYC, Intel Xeon)."]}